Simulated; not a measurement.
{"formula": "Co21B6Sb2", "space_group": "Fm-3m", "property": "Bader charges", "method": {"name": "r²SCAN, with Bader's analysis of the density", "program": "our DFT code", "known_error": "In our tests on over 100 crystals, our DFT code's and VASP's mean charges of an element differed by 0.01 e in the median, and by about 0.3 e at most, in perchlorates, where our DFT code's match a calculation with all the electrons."}, "notes": ["Sites are numbered by element in the order of the structure's list, and are given only where an element's atoms differ by 0.05 e or more.", "A Bader charge is not an oxidation state: in a salt it's usually smaller, and in an alloy it also counts how the atoms share the space.", "Our own script averages the atoms' charges, and gives any maximum of the density on a bond between two like atoms of a non-metal or metalloid to those atoms.", "Electrons between the atoms, as in an electride, count as an atom's unless the density has a maximum there.", "The values leave out spin–orbit coupling.", "The remaining notes are on the crystal's structure and ground state.", "r²SCAN puts the magnetic metals Cr, Fe and Co too low in energy beside many of their compounds, so one that has been made can seem unstable, most of all where that element is among its competing phases.", "r²SCAN can give a metal moments that are too large, or that the real one lacks, and can choose the wrong order."], "structure": {"cell": {"a": 10.501}, "sites": [["Co", "4a", 0, 0, 0], ["Co", "32f", 0.3837, 0.3837, 0.3837], ["Co", "48h", 0, 0.1695, 0.1695], ["B", "24e", 0.2771, 0, 0], ["Sb", "8c", 0.25, 0.25, 0.25]], "relaxed_in": "r²SCAN", "starting_structure": "a measured one from the Crystallography Open Database"}, "values": {"mean_charges_e": {"Co": 0.1, "B": -0.47, "Sb": 0.4}, "charges_of_unlike_sites_e": {"Co1": 0.27, "Co2": 0.01, "Co3": 0.14}, "mean_basin_volumes_Å3": {"Co": 10.1, "B": 7.5, "Sb": 16.0}}, "ground_state": {"method": "r²SCAN", "program": "our DFT code", "energy_above_hull_meV_per_atom": 49, "magnetic_order": "ferromagnetic"}, "run_times": {"this_property": ["Our DFT code, r²SCAN single point with Bader charges (29 atoms, 7×7×7 k-mesh, spin-polarised): 75 s on 16 vCPUs (AMD EPYC)."]}}